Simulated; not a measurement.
{"formula": "MgTiIrAl", "space_group": "F-43m", "property": "relaxed structure and formation energy", "method": {"name": "r²SCAN", "program": "dft", "known_error": "On alloys and other crystals with few anions or none in our tests, it missed measured formation enthalpies by 0.05 eV per atom and volumes by 1.5% on average. Its competing phases and elements may have used one too. Put on one zero, their energies agreed within 0.13 meV per atom in nine of ten, but about one magnetic run in fifty ended in another state."}, "notes": ["A learned potential took the relaxation's first steps, and DFT finished it. No distortion of lower symmetry was looked for, except any that an order of spins or orbitals brings, so the crystal may be unstable against one.", "The values with spin–orbit coupling rest on a further run, with no atom moved. All the others leave it out.", "The hull is built from a list of measured and predicted phases of these elements, in the same method. Most of those were relaxed by a learned potential and then loosely by DFT, which in a few left the potential's cell as it was.", "In our tests the cohesive energies of 22 transition metals missed by 0.4 eV per atom on average, and a compound carries its elements' errors in proportion.", "The formation energy is relative to hcp Mg, ω-Ti (lower in r²SCAN than its usual form), fcc Ir and fcc Al.", "Our list of phases has no other structure of this formula, so none was compared.", "In an intermetallic compound, boride, carbide or silicide of a transition metal, the gap in r²SCAN can be too wide as well as too narrow."], "values": {"formation_energy_eV_per_atom": -0.728, "energy_above_hull_meV_per_atom": 7, "cohesive_energy_eV_per_atom": 5.01, "band_gap_eV": 1.11, "gap_is_direct": false, "least_direct_gap_eV": 1.48, "density_g_per_cm3": 8.06, "volume_Å3_per_atom": 15.0, "magnetic_order": "none", "formation_energy_with_spin_orbit_eV_per_atom": -0.724, "band_gap_with_spin_orbit_eV": 1.04, "least_direct_gap_with_spin_orbit_eV": 1.4, "dimensions_of_bonding": 3, "is_polar": false, "nearest_neighbours_Å": {"Mg–Al": 2.69, "Mg–Ti": 2.69, "Ti–Ir": 2.69}, "neighbours": {"Mg": "4 Al at 2.69 Å, 4 Ti at 2.69 Å and 6 Ir at 3.11 Å", "Ti": "4 Mg at 2.69 Å, 4 Ir at 2.69 Å and 6 Al at 3.11 Å", "Ir": "4 Ti at 2.69 Å, 4 Al at 2.69 Å and 6 Mg at 3.11 Å", "Al": "4 Mg at 2.69 Å, 4 Ir at 2.69 Å and 6 Ti at 3.11 Å"}, "lowest_mixture_of_other_formulas": [{"formula": "Ti13Ir8Al9", "space_group": "R3m", "share_of_atoms": 0.569, "formation_energy_eV_per_atom": -0.921, "structure_is_by_analogy": true}, {"formula": "Mg2IrAl", "space_group": "P6_3/mmc", "share_of_atoms": 0.304, "formation_energy_eV_per_atom": -0.562, "structure_is_from": "Alexandria"}, {"formula": "Mg44Ir7", "space_group": "F-43m", "share_of_atoms": 0.114, "formation_energy_eV_per_atom": -0.228, "structure_is_from": "the Materials Project"}, {"formula": "Ir2TiAl", "space_group": "I4/mmm", "share_of_atoms": 0.013, "formation_energy_eV_per_atom": -1.078, "structure_is_from": "OQMD"}], "energy_above_that_mixture_meV_per_atom": 7}, "structure": {"cell": {"a": 6.215}, "sites": [["Mg", "4a", 0, 0, 0], ["Ti", "4c", 0.25, 0.25, 0.25], ["Ir", "4b", 0.5, 0.5, 0.5], ["Al", "4d", 0.75, 0.75, 0.75]], "relaxed_in": "r²SCAN", "before_relaxation": {"source": "a calculated one from the Open Quantum Materials Database", "space_group": "F-43m", "cell": {"a": 6.248}, "sites": [["Mg", "4a", 0, 0, 0], ["Ti", "4c", 0.25, 0.25, 0.25], ["Ir", "4b", 0.5, 0.5, 0.5], ["Al", "4d", 0.75, 0.75, 0.75]]}}, "notes_on_the_results": {"notes": ["No moments survive from a start with parallel spins.", "The band gap is indirect, from L to X. The least direct gap lies at L."]}, "run_times": {"relaxation_and_ground_state": ["The learned potential PET-MAD, first guess at the structure, which DFT may not use (4 atoms): 20 s on 4 vCPUs (AMD EPYC).", "r²SCAN single point, 3 runs (4 atoms): from 5 s (5×5×5 k-mesh) to 6 s (9×9×9 k-mesh) on 4 vCPUs (AMD EPYC), summing to 17 s.", "r²SCAN relaxation (4 atoms, 5×5×5 k-mesh, 5 steps): 8 s on 4 vCPUs (AMD EPYC).", "r²SCAN single point with band energies, 2 runs (4 atoms, 6×6×6 k-mesh): 5 s (bands at 47 k-points) and 5 s (bands at 7 k-points) on 4 vCPUs (AMD EPYC).", "r²SCAN+SOC single point with band energies (4 atoms, 5×5×5 k-mesh, bands at 9 k-points): 8 s on 4 vCPUs (AMD EPYC).", "Together these used 4.2 vCPU-minutes."]}}